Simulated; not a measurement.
{"formula": "HfO2", "space_group": "Pca2_1", "property": "point defect", "of": {"defect": "As on Hf's site"}, "method": {"name": "DD-RSH-CAM supercell at one k-point, with the atoms relaxed from where r²SCAN left them after a search in PBEsol, and corrected for its size, with r²SCAN's changes of energy in a larger supercell of 192 atoms", "program": "VASP 6.6.1, with our DFT code for the band gap and the permittivities, and pydefect 0.10.1 for the correction", "known_error": "Seventeen donors' levels were 0.19 eV from measured ones on average, but the six deeper than 0.1 eV were 0.4 off and the worst 1.7; those tests had no larger supercell and no relaxation in the hybrid. This method failed a later check on impurities of many sorts, though it would have passed without the cases in Ge. It missed 6 of 24 measured levels, and we allowed at most a fifth. With each missed one put at a band edge, it was off by 19% of the gap on average, and a guess of mid-gap by 28%. That leaves out 82 more, which it hadn't settled or hadn't been run for. Of the 17 in hosts other than Ge it missed 3, and was off by 14%, against that guess's 25%."}, "notes": ["Charges from +1 to −1 were calculated, in a supercell of 96 atoms whose images lie 10.5 Å apart. There, at one mean-value k-point, away from Γ, VASP relaxed 21 defect structures with PBEsol, and then, with r²SCAN, the best at each charge that the defect held. A relaxation stops, often at its first step in the second functional, once it is predicted to gain under 4 meV more in the first or 8 meV in the second, and that gain is counted. One that runs out of steps may have up to 50 meV left. The size correction (after Kumagai and Oba) uses a static permittivity of 19 to 24 by axis.", "VASP then relaxed the perfect cell and four of the defect's structures in DD-RSH-CAM, on the same lattice. The perfect cell's atoms moved by up to 0.05 Å, which gained 0.15 eV, and the defect's structures were given the same moves beforehand. The valence-band top is the perfect cell's highest level, moved by r²SCAN's step from its k-point to the true top. The gap of 7.19 eV is DD-RSH-CAM's by our DFT code on r²SCAN's structure, plus the 0.07 eV by which relaxing widened it at the cell's k-point. These values leave out spin–orbit coupling, which narrows the ground state's gap by 0.05 eV. DD-RSH-CAM's share of exact exchange falls from 100% at short range to 21% at long range, which is the inverse of the crystal's electronic permittivity, and is half way between at 0.3 Å. Where a band edge is made of d levels whose shell isn't full, DD-RSH-CAM's gap can be far too wide: by 1 to 3 eV in the monoxides from MnO to NiO (Liu et al., 2020, J. Phys.: Condens. Matter 32, 015502). In our tests it is 0.7 eV too wide in TiO₂, whose shell is empty, and in LiCoO₂, whose cobalt has no moment, it is 6.5 eV where HSE06 gives 4.2.", "Only the nearest neighbours are listed, so longer bonds may be left out.", "The remaining notes are on the crystal's structure and ground state.", "The gap in r²SCAN is typically 20 to 30% too narrow, by our tests."], "values": {"host_band_gap_eV": 7.19, "stable_charges": [1, -1], "transition_levels": [{"charges": "+1/-1", "above_valence_band_eV": 3.24, "below_conduction_band_eV": 3.95}]}, "structure": {"cell": {"a": 5.247, "b": 5.031, "c": 5.06}, "sites": [["Hf", "4a", 0.0325, 0.233, 0], ["O", "4a", 0.133, 0.43, 0.3602], ["O", "4a", 0.2321, 0.9611, 0.7499]], "relaxed_in": "r²SCAN", "starting_structure": "a calculated one from the Materials Project"}, "ground_state": {"method": "r²SCAN", "program": "our DFT code", "energy_above_hull_meV_per_atom": 20, "magnetic_order": "none"}, "notes_on_the_results": {"notes": ["With r²SCAN, VASP also relaxed the states that are stable or nearly so in a larger supercell, of 192 atoms whose images lie 14.3 Å apart, and corrected them likewise. That changed their energies by +0.06 eV at +1, 0.00 eV at 0 and −0.02 eV at −1. DD-RSH-CAM wasn't run in that cell, and its energies at those charges are given the same changes.", "As the Fermi level rises through the gap, the defect's charge goes from +1 to −1. (+1/−1) lies 3.24 eV above the valence-band top and 3.95 eV below the conduction-band bottom. It takes more than one electron at once (negative U), and there the charge 0 lies 0.61 eV higher.", "Counting from the valence-band top, the study from r²SCAN's energies, in HSE06's gap of 6.1 eV, has (+1/−1) at 2.39 eV. That puts (+1/−1) 3.69 eV below HSE06's conduction-band bottom.", "At a charge of +1, it has 6 O at 1.78 to 2.03 Å, where Hf had 7 O at 2.03 to 2.29 Å (of which 1 O is now 3.06 Å away), and lies 0.3 Å off the site. At a charge of −1, it has 3 O at 1.80 to 1.86 Å, where Hf had 7 O at 2.03 to 2.29 Å (of which 4 O are now 2.55 to 2.87 Å away), and lies 0.4 Å off the site.", "The defect's own relaxation in DD-RSH-CAM gained 0.10 eV at +1, 0.10 eV at 0 and 0.12 eV at −1.", "The functionals r²SCAN, HSE06 and DD-RSH-CAM agree that this defect can turn positive (a donor level) or negative (an acceptor level), and that it is stable at a charge of +1 and −1. A level counts here however deep it is, and needn't dope the crystal. The one level that can be compared is (+1/−1): r²SCAN, HSE06 and DD-RSH-CAM put it 39%, 41% and 45% of the way up their gaps, and differ by 6% of the gap. These results aren't independent: each hybrid starts from r²SCAN's structures and spins and tries no other charge, and r²SCAN takes HSE06's band edges.", "Across a series of dopants on Hf's site in this crystal, r²SCAN, HSE06 and DD-RSH-CAM mostly agree on the trend of the levels that all three give as values. Among 10 dopants, 29 pairs of those levels have the same charges and lie at least 5% of the gap apart in some functional, and all three put 26 of these pairs in the same order. That leaves out any level that one of them doesn't settle, on which they may agree less. On whether a dopant can turn positive, negative, both or neither anywhere in the gap, they agree for 10 of the 10 whose stable charges all three give.", "The remaining notes are on the crystal's structure and ground state.", "The crystal lies 20 meV per atom above another structure of this formula, a measured one (COD 1528988) in space group P2_1/c."]}, "run_times": {"this_property": ["Our DFT code, r²SCAN DFPT permittivity and Born charges with their ground state (12 atoms, 96 k-points, further k-points of its own for the field's response): 10 s on 16 vCPUs (AMD EPYC).", "Our DFT code, RPA@r²SCAN dielectric matrix at one q-point with its ground state (12 atoms, 4 k-points, 1,199 empty bands, 150 eV screening cutoff): 20 s on 16 vCPUs (AMD EPYC).", "Our DFT code, DD-RSH-CAM single point (12 atoms, 36 k-points): 30 s on 16 vCPUs (AMD EPYC).", "Our DFT code, DD-RSH-CAM's screened stand-in single point with band energies (12 atoms, 36 k-points, bands at 10 k-points): 87 s on 16 vCPUs (AMD EPYC).", "Our DFT code, r²SCAN single point (12 atoms, 96 k-points): 13 s on 4 vCPUs (AMD EPYC).", "Our DFT code, HSE06 single point with band energies (12 atoms, 36 k-points, bands at 10 k-points): 60 s on 16 vCPUs (AMD EPYC).", "Our DFT code, r²SCAN single point with band energies (12 atoms, 128 k-points, bands at 4 k-points): 17 s on 4 vCPUs (AMD EPYC).", "Our DFT code, r²SCAN DFPT Γ-point phonons, permittivity and Born charges with their ground state (12 atoms, 96 k-points, further k-points of its own for the field's response): 32 s on 16 vCPUs (AMD EPYC).", "pydefect, finite-size charge corrections, 31 runs: 2 to 3 s each on 4 vCPUs, summing to 70 s.", "Its runs, timed or not, include those on the perfect crystal, and the semilocal search for the defect's structures."]}}